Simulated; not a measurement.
{"material": "monolayer Sb₂Te₃ on RuO₂(110)", "family": "contacts to monolayer semiconductors", "design": {"channel": "Sb2Te3", "contact": "RuO2", "face": null}, "system": "monolayer Sb₂Te₃ on RuO₂(110)", "channel": "Sb₂Te₃", "contact": "RuO₂", "contact_structure": "rutile", "contact_face": "(110)", "method": "One unstrained sheet on a slab of the contact, relaxed in r²SCAN+rVV10 by our DFT code, with 0.1 eV of Gaussian smearing, from a structure that the learned potential PET-MAD had chosen and relaxed. The free sheet's HSE06 band edges, with spin–orbit shifts from r²SCAN in VASP, are placed by the electrostatic potential at the sheet's innermost atoms. The values are the cells' weighted mean.", "check_against_measurements": {"summary": "Against published spectra of 18 monolayers on clean conductors (such as those of Bruix et al.), hole barriers were 0.20 eV off (root mean square, and 0.64 at worst), and the change from one channel to another 0.13 eV off, while three monolayer transistors' electron barriers (Xing et al. and Liu et al.) were 0.16 to 0.63 eV under the calculated ones. The change from one contact to another is much less sure: in those spectra it was 0.23 eV off, no better than predicting no change (0.20), and in devices, mostly of thicker flakes that were calculated as one sheet, it was 0.34 eV off against 0.42, a gain that rests on one laboratory's series, with only 5 of 14 large calculated changes measured at half their size or more. One more measured contact gave no result, as its relaxation didn't settle. A later comparison, with one spectrum each of MoSSe, WSSe, PtTe₂, phosphorene, arsenene and PbI₂ (such as that of Sakano et al.), was worse: their hole barriers were 0.38 eV off (0.73 for phosphorene), and a change of channel 0.41 eV, against 0.73 for predicting none. Beyond those, only the dichalcogenides of Mo and W, PtSe₂, InSe and GaSe were compared. The other properties, the metallic compounds and most of the other contacts weren't.", "properties": {"electron barrier": {"bar": "missed, with an error of 0.23 eV in a change of contact in spectra, against 0.20 for predicting no change, though it met the bar in devices and, over all the spectra, for a change of channel", "least_change_taken_as_resolved": "0.45 eV"}, "hole barrier": {"bar": "missed, with an error of 0.23 eV in a change of contact in spectra, against 0.20 for predicting no change, though it met the bar in devices and, over all the spectra, for a change of channel", "least_change_taken_as_resolved": "0.45 eV"}}, "failed": {"a barrier's change between two contacts, against spectra": "an error in a change of 0.23 eV, against a bar of 0.40 and 0.20 for predicting no change, though it beat that against devices"}}, "limits": "This is an ideal, clean and static contact to an undoped sheet, unlike a metal that is evaporated straight onto one. The free sheet's edges are moved rigidly, which leaves out the contact's screening of the gap and the mixing of their states. Barriers read from transistors can be far lower. Only pure Fe, Co and Ni have spin, and no charge density wave is looked for, though a contact's free top layer can relax into one. The sheet can shift one thin slab's work function by up to about 0.3 eV.", "caution": "Some of these results are doubtful; see the notes after them.", "definitions": "The electron barrier is the sheet's conduction edge less the Fermi level, and the hole barrier the Fermi level less its valence edge. The spacing is between the two facing planes of atoms. The work of separation parts the two without letting either relax.", "free_sheet": {"structure": "quintuple layer", "lattice_A": [4.263, 4.263], "ionisation_energy_eV": 5.16, "electron_affinity_eV": 4.426}, "values": {"electron_barrier_eV": 0.282, "hole_barrier_eV": 0.452, "work_function_of_slab_underside_eV": 5.489, "vacuum_level_change_on_adding_sheet_eV": -0.713, "rigid_work_of_separation_J_per_m2": 0.586, "spacing_between_outer_planes_A": 2.02}, "cells": [{"contact_thickness": "9 planes", "contact_strains": [0.0023, -0.0389], "area_A2": 94.44, "weight": 0.5, "values": {"electron_barrier_eV": 0.282, "hole_barrier_eV": 0.452, "work_function_of_slab_underside_eV": 5.49, "vacuum_level_change_on_adding_sheet_eV": -0.711, "rigid_work_of_separation_J_per_m2": 0.592, "spacing_between_outer_planes_A": 2.01}, "largest_force_eV_per_A": 0.028, "structure_from_learned_potential": {"cell_A": [[-8.527, 0.0, 0.0], [2.132, -11.076, 0.0], [0.0, 0.0, 32.349]], "symbols": ["Sb", "Sb", "Te", "Te", "Te", "Sb", "Sb", "Te", "Te", "Te", "Sb", "Sb", "Te", "Te", "Te", "Sb", "Sb", "Te", "Te", "Te", "Sb", "Sb", "Te", "Te", "Te", "Sb", "Sb", "Te", "Te", "Te", "O", "O", "O", "O", "O", "O", "O", "O", "O", "O", "O", "O", "O", "O", "O", "Ru", "Ru", "Ru", "Ru", "Ru", "Ru", "Ru", "Ru", "Ru", "Ru", "O", "O", "O", "O", "O", "O", "O", "O", "O", "O", "O", "O", "O", "O", "O", "O", "O", "O", "O", "O", "Ru", "Ru", "Ru", "Ru", "Ru", "Ru", "Ru", "Ru", "Ru", "Ru", "O", "O", "O", "O", "O", "O", "O", "O", "O", "O", "O", "O", "O", "O", "O", "O", "O", "O", "O", "O", "Ru", "Ru", "Ru", "Ru", "Ru", "Ru", "Ru", "Ru", "Ru", "Ru", "O", "O", "O", "O", "O"], "positions_A": [[-7.367, -15.212, 19.686], [-7.353, -12.768, 23.603], [-5.238, -13.938, 21.656], [-7.351, -15.216, 25.327], [-7.44, -12.822, 17.919], [-9.502, -11.552, 19.696], [-9.477, -9.098, 23.606], [-7.307, -10.28, 21.631], [-9.493, -11.528, 25.349], [-9.536, -9.128, 17.997], [-3.094, -15.225, 19.626], [-3.099, -12.757, 23.65], [-0.96, -14.026, 21.646], [-3.071, -15.262, 25.34], [-2.992, -12.69, 17.905], [-5.191, -11.526, 19.507], [-5.239, -9.074, 23.629], [-3.121, -10.357, 21.653], [-5.232, -11.527, 25.335], [-5.112, -9.038, 17.825], [-7.357, -7.835, 19.574], [-7.346, -5.368, 23.6], [-5.238, -6.579, 21.619], [-7.362, -7.836, 25.315], [-7.365, -5.367, 17.861], [-3.088, -7.876, 19.686], [-3.085, -5.407, 23.642], [-0.908, -6.647, 21.618], [-3.058, -7.85, 25.343], [-3.096, -5.403, 18.096], [0.087, -8.765, 15.73], [-2.129, -6.647, 15.72], [0.017, 0.018, 15.732], [-4.274, -4.448, 15.716], [-6.457, -2.287, 15.746], [-2.362, -0.285, 14.595], [-2.348, -9.155, 14.591], [-0.233, -2.506, 14.552], [-4.497, -6.939, 14.568], [-6.624, -4.728, 14.528], [-6.16, -8.577, 14.529], [0.228, -6.355, 14.527], [-4.026, -10.802, 14.578], [-1.899, -4.146, 14.569], [-4.04, -1.937, 14.579], [1.073, -9.972, 14.57], [-1.067, -7.746, 14.554], [-7.465, -1.109, 14.574], [-3.201, -5.542, 14.553], [-5.336, -3.334, 14.56], [-4.262, -0.009, 14.442], [-4.262, -8.868, 14.462], [-2.131, -2.218, 14.453], [-6.398, -6.652, 14.44], [0.004, -4.432, 14.44], [0.0, -8.861, 13.275], [-2.132, -6.646, 13.275], [0.0, 0.0, 13.275], [-4.263, -4.431, 13.275], [-6.395, -2.215, 13.275], [-6.395, -6.646, 12.564], [0.0, -4.431, 12.564], [-4.263, -8.861, 12.564], [-2.132, -2.215, 12.564], [-4.263, 0.0, 12.564], [-6.631, -9.107, 11.328], [-0.236, -6.891, 11.328], [-6.631, -0.246, 11.328], [-2.368, -4.676, 11.328], [-4.5, -2.461, 11.328], [-4.027, -6.4, 11.328], [-6.159, -4.185, 11.328], [-1.895, -8.616, 11.328], [0.236, -1.97, 11.328], [0.236, -10.831, 11.328], [-5.329, -7.754, 11.326], [1.066, -5.538, 11.326], [-3.198, -9.969, 11.326], [-1.066, -3.323, 11.326], [-3.198, -1.108, 11.326], [0.0, -8.861, 11.326], [-2.132, -6.646, 11.326], [0.0, 0.0, 11.326], [-4.263, -4.431, 11.326], [-6.395, -2.215, 11.326], [-6.395, -6.646, 10.057], [0.0, -4.431, 10.057], [-4.263, -8.861, 10.057], [-2.132, -2.215, 10.057], [-4.263, 0.0, 10.057], [-4.263, -4.431, 9.407], [-6.395, -2.215, 9.407], [-2.132, -6.646, 9.407], [0.0, 0.0, 9.407], [0.0, -8.861, 9.407], [-4.5, -6.891, 8.068], [-6.631, -4.676, 8.068], [-2.368, -9.107, 8.068], [-0.236, -2.461, 8.068], [-2.368, -0.246, 8.068], [-1.895, -4.185, 8.068], [-4.027, -1.97, 8.068], [0.236, -6.4, 8.068], [-4.027, -10.831, 8.068], [-6.159, -8.616, 8.068], [-3.198, -5.538, 8.136], [-5.329, -3.323, 8.136], [-1.066, -7.754, 8.136], [-7.461, -1.108, 8.136], [1.066, -9.969, 8.136], [-6.395, -6.646, 8.136], [0.0, -4.431, 8.136], [-4.263, -8.861, 8.136], [-2.132, -2.215, 8.136], [-4.263, 0.0, 8.136], [-4.263, -4.431, 7.0], [-6.395, -2.215, 7.0], [-2.132, -6.646, 7.0], [0.0, 0.0, 7.0], [0.0, -8.861, 7.0]]}, "structure_after_dft": {"cell_A": [[-8.527, 0.0, 0.0], [2.132, -11.076, 0.0], [0.0, 0.0, 32.349]], "symbols": ["Sb", "Sb", "Te", "Te", "Te", "Sb", "Sb", "Te", "Te", "Te", "Sb", "Sb", "Te", "Te", "Te", "Sb", "Sb", "Te", "Te", "Te", "Sb", "Sb", "Te", "Te", "Te", "Sb", "Sb", "Te", "Te", "Te", "O", "O", "O", "O", "O", "O", "O", "O", "O", "O", "O", "O", "O", "O", "O", "Ru", "Ru", "Ru", "Ru", "Ru", "Ru", "Ru", "Ru", "Ru", "Ru", "O", "O", "O", "O", "O", "O", "O", "O", "O", "O", "O", "O", "O", "O", "O", "O", "O", "O", "O", "O", "Ru", "Ru", "Ru", "Ru", "Ru", "Ru", "Ru", "Ru", "Ru", "Ru", "O", "O", "O", "O", "O", "O", "O", "O", "O", "O", "O", "O", "O", "O", "O", "O", "O", "O", "O", "O", "Ru", "Ru", "Ru", "Ru", "Ru", "Ru", "Ru", "Ru", "Ru", "Ru", "O", "O", "O", "O", "O"], "positions_A": [[-7.374, -15.135, 19.556], [-7.326, -12.722, 23.485], [-5.213, -13.873, 21.514], [-7.311, -15.182, 25.204], [-7.497, -12.786, 17.724], [-9.493, -11.532, 19.593], [-9.433, -9.074, 23.472], [-7.276, -10.245, 21.545], [-9.462, -11.486, 25.192], [-9.477, -9.107, 17.864], [-3.086, -15.202, 19.542], [-3.095, -12.703, 23.479], [-0.941, -13.989, 21.529], [-3.056, -15.214, 25.206], [-2.944, -12.644, 17.762], [-5.144, -11.444, 19.258], [-5.231, -9.052, 23.49], [-3.129, -10.324, 21.503], [-5.194, -11.494, 25.208], [-5.01, -8.999, 17.547], [-7.415, -7.742, 19.508], [-7.324, -5.323, 23.427], [-5.195, -6.547, 21.507], [-7.344, -7.783, 25.157], [-7.364, -5.338, 17.736], [-3.098, -7.864, 19.47], [-3.09, -5.364, 23.611], [-0.868, -6.611, 21.433], [-3.035, -7.814, 25.222], [-3.078, -5.35, 18.004], [0.118, -8.738, 15.789], [-2.135, -6.639, 15.73], [0.032, 0.014, 15.72], [-4.289, -4.437, 15.675], [-6.494, -2.321, 15.899], [-2.355, -0.279, 14.629], [-2.348, -9.148, 14.649], [-0.223, -2.508, 14.566], [-4.503, -6.939, 14.607], [-6.627, -4.716, 14.545], [-6.172, -8.58, 14.551], [0.218, -6.372, 14.543], [-4.034, -10.818, 14.61], [-1.906, -4.153, 14.614], [-4.046, -1.944, 14.625], [1.067, -9.973, 14.594], [-1.067, -7.761, 14.579], [-7.437, -1.141, 14.615], [-3.208, -5.549, 14.565], [-5.377, -3.294, 14.608], [-4.266, -0.011, 14.488], [-4.271, -8.881, 14.563], [-2.127, -2.215, 14.529], [-6.403, -6.648, 14.484], [-0.003, -4.441, 14.485], [0.0, -8.861, 13.308], [-2.132, -6.646, 13.308], [0.0, 0.0, 13.308], [-4.263, -4.431, 13.308], [-6.395, -2.215, 13.308], [-6.395, -6.646, 12.613], [0.0, -4.431, 12.613], [-4.263, -8.861, 12.613], [-2.132, -2.215, 12.613], [-4.263, 0.0, 12.613], [-6.631, -9.107, 11.378], [-0.236, -6.891, 11.378], [-6.631, -0.246, 11.378], [-2.368, -4.676, 11.378], [-4.5, -2.461, 11.378], [-4.027, -6.4, 11.378], [-6.159, -4.185, 11.378], [-1.895, -8.616, 11.378], [0.236, -1.97, 11.378], [0.236, -10.831, 11.378], [-5.329, -7.754, 11.377], [1.066, -5.538, 11.377], [-3.198, -9.969, 11.377], [-1.066, -3.323, 11.377], [-3.198, -1.108, 11.377], [0.0, -8.861, 11.377], [-2.132, -6.646, 11.377], [0.0, 0.0, 11.377], [-4.263, -4.431, 11.377], [-6.395, -2.215, 11.377], [-6.395, -6.646, 10.112], [0.0, -4.431, 10.112], [-4.263, -8.861, 10.112], [-2.132, -2.215, 10.112], [-4.263, 0.0, 10.112], [-4.263, -4.431, 9.476], [-6.395, -2.215, 9.476], [-2.132, -6.646, 9.476], [0.0, 0.0, 9.476], [0.0, -8.861, 9.476], [-4.5, -6.891, 8.13], [-6.631, -4.676, 8.13], [-2.368, -9.107, 8.13], [-0.236, -2.461, 8.13], [-2.368, -0.246, 8.13], [-1.895, -4.185, 8.13], [-4.027, -1.97, 8.13], [0.236, -6.4, 8.13], [-4.027, -10.831, 8.13], [-6.159, -8.616, 8.13], [-3.198, -5.538, 8.202], [-5.329, -3.323, 8.202], [-1.066, -7.754, 8.202], [-7.461, -1.108, 8.202], [1.066, -9.969, 8.202], [-6.395, -6.646, 8.202], [0.0, -4.431, 8.202], [-4.263, -8.861, 8.202], [-2.132, -2.215, 8.202], [-4.263, 0.0, 8.202], [-4.263, -4.431, 7.081], [-6.395, -2.215, 7.081], [-2.132, -6.646, 7.081], [0.0, 0.0, 7.081], [0.0, -8.861, 7.081]]}}, {"contact_thickness": "12 planes", "contact_strains": [0.0023, -0.0389], "area_A2": 94.44, "weight": 0.5, "values": {"electron_barrier_eV": 0.282, "hole_barrier_eV": 0.452, "work_function_of_slab_underside_eV": 5.489, "vacuum_level_change_on_adding_sheet_eV": -0.714, "rigid_work_of_separation_J_per_m2": 0.581, "spacing_between_outer_planes_A": 2.029}, "largest_force_eV_per_A": 0.025, "structure_from_learned_potential": {"cell_A": [[-8.527, 0.0, 0.0], [2.132, -11.076, 0.0], [0.0, 0.0, 35.534]], "symbols": ["Sb", "Sb", "Te", "Te", "Te", "Sb", "Sb", "Te", "Te", "Te", "Sb", "Sb", "Te", "Te", "Te", "Sb", "Sb", "Te", "Te", "Te", "Sb", "Sb", "Te", "Te", "Te", "Sb", "Sb", "Te", "Te", "Te", "O", "O", "O", "O", "O", "O", "O", "O", "O", "O", "O", "O", "O", "O", "O", "Ru", "Ru", "Ru", "Ru", "Ru", "Ru", "Ru", "Ru", "Ru", "Ru", "O", "O", "O", "O", "O", "O", "O", "O", "O", "O", "O", "O", "O", "O", "O", "O", "O", "O", "O", "O", "Ru", "Ru", "Ru", "Ru", "Ru", "Ru", "Ru", "Ru", "Ru", "Ru", "O", "O", "O", "O", "O", "O", "O", "O", "O", "O", "O", "O", "O", "O", "O", "O", "O", "O", "O", "O", "Ru", "Ru", "Ru", "Ru", "Ru", "Ru", "Ru", "Ru", "Ru", "Ru", "O", "O", "O", "O", "O", "O", "O", "O", "O", "O", "O", "O", "O", "O", "O", "O", "O", "O", "O", "O", "Ru", "Ru", "Ru", "Ru", "Ru", "Ru", "Ru", "Ru", "Ru", "Ru", "O", "O", "O", "O", "O"], "positions_A": [[-7.365, -15.209, 22.871], [-7.351, -12.764, 26.788], [-5.236, -13.934, 24.841], [-7.349, -15.212, 28.512], [-7.438, -12.82, 21.104], [-9.5, -11.55, 22.881], [-9.476, -9.095, 26.791], [-7.305, -10.277, 24.816], [-9.491, -11.525, 28.534], [-9.534, -9.124, 21.184], [-3.093, -15.222, 22.811], [-3.097, -12.754, 26.835], [-0.958, -14.023, 24.831], [-3.069, -15.259, 28.525], [-2.989, -12.687, 21.089], [-5.189, -11.523, 22.691], [-5.238, -9.071, 26.814], [-3.12, -10.354, 24.837], [-5.231, -11.524, 28.52], [-5.11, -9.034, 21.009], [-7.356, -7.832, 22.759], [-7.344, -5.365, 26.785], [-5.237, -6.576, 24.804], [-7.361, -7.833, 28.5], [-7.363, -5.364, 21.046], [-3.087, -7.873, 22.871], [-3.084, -5.404, 26.827], [-0.906, -6.644, 24.803], [-3.056, -7.847, 28.528], [-3.094, -5.4, 21.281], [0.087, -8.765, 18.915], [-2.13, -6.647, 18.906], [0.017, 0.018, 18.918], [-4.275, -4.449, 18.902], [-6.458, -2.287, 18.932], [-2.362, -0.285, 17.781], [-2.349, -9.156, 17.778], [-0.233, -2.506, 17.737], [-4.498, -6.94, 17.754], [-6.624, -4.728, 17.715], [-6.16, -8.577, 17.715], [0.227, -6.355, 17.714], [-4.026, -10.802, 17.764], [-1.9, -4.146, 17.756], [-4.04, -1.938, 17.765], [1.073, -9.972, 17.755], [-1.068, -7.746, 17.74], [-7.466, -1.11, 17.759], [-3.201, -5.543, 17.738], [-5.337, -3.335, 17.746], [-4.262, -0.009, 17.628], [-4.263, -8.869, 17.648], [-2.131, -2.218, 17.639], [-6.399, -6.652, 17.626], [0.003, -4.432, 17.626], [0.0, -8.861, 16.459], [-2.132, -6.646, 16.459], [0.0, 0.0, 16.459], [-4.263, -4.431, 16.459], [-6.395, -2.215, 16.459], [-6.395, -6.646, 15.751], [0.0, -4.431, 15.751], [-4.263, -8.861, 15.751], [-2.132, -2.215, 15.751], [-4.263, 0.0, 15.751], [-6.631, -9.107, 14.513], [-0.236, -6.891, 14.513], [-6.631, -0.246, 14.513], [-2.368, -4.676, 14.513], [-4.5, -2.461, 14.513], [-4.027, -6.4, 14.513], [-6.159, -4.185, 14.513], [-1.895, -8.616, 14.513], [0.236, -1.97, 14.513], [0.236, -10.831, 14.513], [-5.329, -7.754, 14.517], [1.066, -5.538, 14.517], [-3.198, -9.969, 14.517], [-1.066, -3.323, 14.517], [-3.198, -1.108, 14.517], [0.0, -8.861, 14.517], [-2.132, -6.646, 14.517], [0.0, 0.0, 14.517], [-4.263, -4.431, 14.517], [-6.395, -2.215, 14.517], [-6.395, -6.646, 13.269], [0.0, -4.431, 13.269], [-4.263, -8.861, 13.269], [-2.132, -2.215, 13.269], [-4.263, 0.0, 13.269], [-4.263, -4.431, 12.569], [-6.395, -2.215, 12.569], [-2.132, -6.646, 12.569], [0.0, 0.0, 12.569], [0.0, -8.861, 12.569], [-4.5, -6.891, 11.328], [-6.631, -4.676, 11.328], [-2.368, -9.107, 11.328], [-0.236, -2.461, 11.328], [-2.368, -0.246, 11.328], [-1.895, -4.185, 11.328], [-4.027, -1.97, 11.328], [0.236, -6.4, 11.328], [-4.027, -10.831, 11.328], [-6.159, -8.616, 11.328], [-3.198, -5.538, 11.321], [-5.329, -3.323, 11.321], [-1.066, -7.754, 11.321], [-7.461, -1.108, 11.321], [1.066, -9.969, 11.321], [-6.395, -6.646, 11.321], [0.0, -4.431, 11.321], [-4.263, -8.861, 11.321], [-2.132, -2.215, 11.321], [-4.263, 0.0, 11.321], [-4.263, -4.431, 10.06], [-6.395, -2.215, 10.06], [-2.132, -6.646, 10.06], [0.0, 0.0, 10.06], [0.0, -8.861, 10.06], [-2.132, -2.215, 9.406], [-2.132, -11.076, 9.406], [0.0, -4.431, 9.406], [-4.263, -8.861, 9.406], [-6.395, -6.646, 9.406], [-2.368, -4.676, 8.07], [-4.5, -2.461, 8.07], [-0.236, -6.891, 8.07], [-6.631, -0.246, 8.07], [-6.631, -9.107, 8.07], [0.236, -1.97, 8.07], [0.236, -10.831, 8.07], [-6.159, -4.185, 8.07], [-1.895, -8.616, 8.07], [-4.027, -6.4, 8.07], [-1.066, -3.323, 8.137], [-3.198, -1.108, 8.137], [-7.461, -5.538, 8.137], [-3.198, -9.969, 8.137], [-5.329, -7.754, 8.137], [-4.263, -4.431, 8.137], [-6.395, -2.215, 8.137], [-2.132, -6.646, 8.137], [0.0, 0.0, 8.137], [0.0, -8.861, 8.137], [-2.132, -2.215, 7.0], [-2.132, -11.076, 7.0], [0.0, -4.431, 7.0], [-4.263, -8.861, 7.0], [-6.395, -6.646, 7.0]]}, "structure_after_dft": {"cell_A": [[-8.527, 0.0, 0.0], [2.132, -11.076, 0.0], [0.0, 0.0, 35.534]], "symbols": ["Sb", "Sb", "Te", "Te", "Te", "Sb", "Sb", "Te", "Te", "Te", "Sb", "Sb", "Te", "Te", "Te", "Sb", "Sb", "Te", "Te", "Te", "Sb", "Sb", "Te", "Te", "Te", "Sb", "Sb", "Te", "Te", "Te", "O", "O", "O", "O", "O", "O", "O", "O", "O", "O", "O", "O", "O", "O", "O", "Ru", "Ru", "Ru", "Ru", "Ru", "Ru", "Ru", "Ru", "Ru", "Ru", "O", "O", "O", "O", "O", "O", "O", "O", "O", "O", "O", "O", "O", "O", "O", "O", "O", "O", "O", "O", "Ru", "Ru", "Ru", "Ru", "Ru", "Ru", "Ru", "Ru", "Ru", "Ru", "O", "O", "O", "O", "O", "O", "O", "O", "O", "O", "O", "O", "O", "O", "O", "O", "O", "O", "O", "O", "Ru", "Ru", "Ru", "Ru", "Ru", "Ru", "Ru", "Ru", "Ru", "Ru", "O", "O", "O", "O", "O", "O", "O", "O", "O", "O", "O", "O", "O", "O", "O", "O", "O", "O", "O", "O", "Ru", "Ru", "Ru", "Ru", "Ru", "Ru", "Ru", "Ru", "Ru", "Ru", "O", "O", "O", "O", "O"], "positions_A": [[-7.352, -15.132, 22.744], [-7.309, -12.714, 26.673], [-5.194, -13.868, 24.701], [-7.295, -15.177, 28.391], [-7.473, -12.781, 20.918], [-9.472, -11.525, 22.78], [-9.418, -9.067, 26.659], [-7.26, -10.239, 24.734], [-9.444, -11.48, 28.381], [-9.459, -9.1, 21.05], [-3.063, -15.195, 22.731], [-3.077, -12.697, 26.667], [-0.923, -13.982, 24.717], [-3.041, -15.205, 28.394], [-2.927, -12.64, 20.955], [-5.129, -11.437, 22.452], [-5.213, -9.045, 26.679], [-3.11, -10.315, 24.691], [-5.177, -11.488, 28.397], [-5.002, -8.993, 20.736], [-7.392, -7.736, 22.691], [-7.309, -5.316, 26.619], [-5.178, -6.542, 24.693], [-7.327, -7.778, 28.346], [-7.346, -5.33, 20.929], [-3.082, -7.852, 22.657], [-3.072, -5.358, 26.795], [-0.855, -6.605, 24.623], [-3.02, -7.806, 28.409], [-3.057, -5.341, 21.183], [0.12, -8.734, 18.958], [-2.133, -6.639, 18.893], [0.036, 0.011, 18.88], [-4.295, -4.433, 18.841], [-6.498, -2.325, 19.091], [-2.356, -0.281, 17.796], [-2.35, -9.149, 17.82], [-0.225, -2.508, 17.735], [-4.506, -6.94, 17.774], [-6.63, -4.717, 17.714], [-6.172, -8.582, 17.718], [0.218, -6.37, 17.714], [-4.032, -10.818, 17.779], [-1.908, -4.153, 17.783], [-4.047, -1.943, 17.797], [1.066, -9.976, 17.762], [-1.067, -7.762, 17.751], [-7.428, -1.149, 17.791], [-3.213, -5.548, 17.733], [-5.386, -3.288, 17.785], [-4.266, -0.011, 17.651], [-4.272, -8.882, 17.725], [-2.129, -2.217, 17.691], [-6.405, -6.65, 17.649], [-0.005, -4.441, 17.649], [0.0, -8.861, 16.477], [-2.132, -6.646, 16.477], [0.0, 0.0, 16.477], [-4.263, -4.431, 16.477], [-6.395, -2.215, 16.477], [-6.395, -6.646, 15.782], [0.0, -4.431, 15.782], [-4.263, -8.861, 15.782], [-2.132, -2.215, 15.782], [-4.263, 0.0, 15.782], [-6.631, -9.107, 14.548], [-0.236, -6.891, 14.548], [-6.631, -0.246, 14.548], [-2.368, -4.676, 14.548], [-4.5, -2.461, 14.548], [-4.027, -6.4, 14.548], [-6.159, -4.185, 14.548], [-1.895, -8.616, 14.548], [0.236, -1.97, 14.548], [0.236, -10.831, 14.548], [-5.329, -7.754, 14.547], [1.066, -5.538, 14.547], [-3.198, -9.969, 14.547], [-1.066, -3.323, 14.547], [-3.198, -1.108, 14.547], [0.0, -8.861, 14.547], [-2.132, -6.646, 14.547], [0.0, 0.0, 14.547], [-4.263, -4.431, 14.547], [-6.395, -2.215, 14.547], [-6.395, -6.646, 13.299], [0.0, -4.431, 13.299], [-4.263, -8.861, 13.299], [-2.132, -2.215, 13.299], [-4.263, 0.0, 13.299], [-4.263, -4.431, 12.607], [-6.395, -2.215, 12.607], [-2.132, -6.646, 12.607], [0.0, 0.0, 12.607], [0.0, -8.861, 12.607], [-4.5, -6.891, 11.36], [-6.631, -4.676, 11.36], [-2.368, -9.107, 11.36], [-0.236, -2.461, 11.36], [-2.368, -0.246, 11.36], [-1.895, -4.185, 11.36], [-4.027, -1.97, 11.36], [0.236, -6.4, 11.36], [-4.027, -10.831, 11.36], [-6.159, -8.616, 11.36], [-3.198, -5.538, 11.359], [-5.329, -3.323, 11.359], [-1.066, -7.754, 11.359], [-7.461, -1.108, 11.359], [1.066, -9.969, 11.359], [-6.395, -6.646, 11.359], [0.0, -4.431, 11.359], [-4.263, -8.861, 11.359], [-2.132, -2.215, 11.359], [-4.263, 0.0, 11.359], [-4.263, -4.431, 10.095], [-6.395, -2.215, 10.095], [-2.132, -6.646, 10.095], [0.0, 0.0, 10.095], [0.0, -8.861, 10.095], [-2.132, -2.215, 9.459], [-2.132, -11.076, 9.459], [0.0, -4.431, 9.459], [-4.263, -8.861, 9.459], [-6.395, -6.646, 9.459], [-2.368, -4.676, 8.113], [-4.5, -2.461, 8.113], [-0.236, -6.891, 8.113], [-6.631, -0.246, 8.113], [-6.631, -9.107, 8.113], [0.236, -1.97, 8.113], [0.236, -10.831, 8.113], [-6.159, -4.185, 8.113], [-1.895, -8.616, 8.113], [-4.027, -6.4, 8.113], [-1.066, -3.323, 8.187], [-3.198, -1.108, 8.187], [-7.461, -5.538, 8.187], [-3.198, -9.969, 8.187], [-5.329, -7.754, 8.187], [-4.263, -4.431, 8.187], [-6.395, -2.215, 8.187], [-2.132, -6.646, 8.187], [0.0, 0.0, 8.187], [0.0, -8.861, 8.187], [-2.132, -2.215, 7.067], [-2.132, -11.076, 7.067], [0.0, -4.431, 7.067], [-4.263, -8.861, 7.067], [-6.395, -6.646, 7.067]]}}], "notes_on_the_results": {"notes": ["a bond in the sheet has changed by over 10%, so the barriers only say where the free sheet's edges would lie"]}, "run_times": ["starting structure from the learned potential PET-MAD, 2 runs (120 to 150 atoms): 150 to 173 s each on 16 vCPUs (AMD EPYC).", "r²SCAN+rVV10 relaxation in our DFT code, 2 runs (120 to 150 atoms): 464 to 2,359 s each on 60 vCPUs (AMD EPYC, Intel Xeon).", "r²SCAN+rVV10 single point in our DFT code, 2 runs (120 to 150 atoms): 303 to 316 s each on 60 vCPUs (Intel Xeon).", "r²SCAN+rVV10 single points on the whole and its two parts in our DFT code, 2 runs (120 to 150 atoms): 202 to 310 s each on 60 vCPUs (AMD EPYC)."]}